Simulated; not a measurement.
{"formula": "Mg5NiPd6", "space_group": "Immm", "property": "magnetic moments under pressure", "method": {"name": "r²SCAN, from cells of slightly less and more volume with the shape and atoms relaxed, at 0 K", "program": "dft", "known_error": "In our tests of r²SCAN on three strongly magnetic metals, the net moment's fall with pressure was within 12% of the measured one in two of them, but three times too small in YFe₂, and in 29 crystals whose d ln m/d ln V was 1 or more, another meta-GGA found no magnetic order in half, and typically differed by a factor of two in the rest."}, "notes": ["The remaining notes are on the crystal's structure and ground state.", "r²SCAN can give a metal moments that are too large, or that the real one lacks, and can choose the wrong order."], "caution": "Some of these results are doubtful; see the notes after them.", "structure": {"cell": {"a": 4.452, "b": 6.086, "c": 13.361}, "sites": [["Mg", "2a", 0, 0, 0], ["Mg", "4i", 0, 0, 0.3338], ["Mg", "4j", 0.5, 0, 0.1658], ["Ni", "2d", 0.5, 0, 0.5], ["Pd", "4h", 0, 0.2401, 0.5], ["Pd", "8l", 0, 0.2542, 0.164]], "relaxed_in": "r²SCAN", "starting_structure": "a calculated one from the Alexandria database"}, "values": {"log_moment_slope_with_log_volume": null, "hydrostatic_bulk_modulus_GPa": null}, "ground_state": {"method": "r²SCAN", "program": "dft", "energy_above_hull_meV_per_atom": 39, "magnetic_order": "ferromagnetic", "kind_of_order_is_decided_in_this_method": false}, "notes_on_the_results": {"notes": ["Under pressure the cell's shape doesn't follow smoothly, so the numbers that follow may be far off, and don't count as results. With 2% less and more volume (steps of 0.02 in ln V), and the shape and atoms relaxed, in the same magnetic order, the pressure changes by +2.34 and −2.12 GPa, which is a bulk modulus of 112 GPa. Each 1% of volume changes a by 0.40%, b by 0.21% and c by 0.39%. The integral of the spin density's size, which is 0.08 μB per atom, changes by −8.35% when squeezed and by +7.92% when stretched, so d ln m/d ln V is 4.07. The net moment changes by −0.061 and +0.062 μB per formula unit.", "In this method a strain lowers the structure's energy, so it is mechanically unstable, and these results are for it with its symmetry kept.", "The remaining notes are on the crystal's structure and ground state.", "Started from a learned potential's guess instead, DFT relaxes the crystal into another form, with space group Immm and 15.11 Å³ per atom, which is 3 meV per atom lower.", "The magnetic order is undecided, since the lowest states are too close to rank with confidence."]}, "run_times": {"this_property": ["r²SCAN relaxation in a fixed cell, 8 runs (12 atoms, 480 k-points, spin-polarised): from 19 s (2 steps) to 96 s (3 steps) on 16 vCPUs, summing to 7.7 min."]}}